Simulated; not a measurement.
{"material": "Ru(0001) on Ga₂O₃(0001) (corundum structure)", "family": "metal films on oxides and halides", "design": {"metal": "Ru(0001)", "substrate": "alpha-Ga2O3(0001)"}, "interface": "Ru(0001) on Ga₂O₃(0001) (corundum structure)", "metal_structure": "hcp", "model": "A clean film on a clean face, at 0 K. It is strained to a common cell with at least six of its atoms to a layer, and never to a smaller one or a multiple of that, even where the two lattices match, so it usually meets the face at many different sites. The work of adhesion is the work to part them, or twice the metal's surface energy if that is less. The contact angle follows from it by the Young–Dupré equation.", "method": "r²SCAN+rVV10 with PAW at 450 eV, in the DFT code. The learned potential PET-MAD searched for the face's reconstruction and the film's placing, and DFT relaxed the lowest that it found, with the ceramic's lower half held and the film's outer layers rigid. There is no dipole correction. Each material's crystal and surface energy, and an insulator's band edges, were calculated once beforehand, and aren't among this design's timed runs.", "check_against_measurements": {"summary": "The work of adhesion was compared with published wetting, mostly read at second hand (Harding 1970, Ogino 1973, Li 1992, Gladkikh 2015, and others). Nearly all is of liquid drops, whose works were divided by 0.78, the median ratio of the liquids' measured tensions to the calculated surface energies. On 46 pairs, changes were 0.73 J/m² off, against 0.84 for predicting none, but changes of substrate alone were no better than predicting none, and Fe, Co and Ni on silica came out about 1 J/m² too low. So the least change is supported only for a change of metal. A single contact angle, fitted to all pairs, does better, at 0.60. Pairs that reacted in the laboratory were left out, though some are allowed here, such as Ti on MgO. The angle was not scored, and the height and the barrier are unchecked. Three pairs that were found later, on Y₂O₃ and BaTiO₃, were missed by 0.4 to 0.6 J/m², and leave those figures nearly as they are. Only 16 of the listed crystals were compared, so the rest are unchecked, as are films of Sb, Bi and compounds.", "properties": {"work of adhesion": {"bar": "missed, with an error in a change of 0.73 J/m² where at most 0.45 was allowed, and 73% of signs right where 80% were needed", "least_change_taken_as_resolved": "0.8 J/m²"}}, "failed": {"a work of adhesion's change between two substrates": "an error in a change of 0.68 J/m², against a bar of 0.45 and 0.60 for predicting no change"}}, "work_of_adhesion_J_per_m2": 1.65, "work_to_part_J_per_m2": 1.65, "work_to_part_before_sides_relax_J_per_m2": 2.19, "work_to_part_by_PET_MAD_J_per_m2": 1.06, "given_back_as_sides_relax_J_per_m2": {"film": 0.15, "ceramic": 0.39}, "contact_angle_degrees": 119, "metal_surface_energy_J_per_m2": 3.24, "ceramic_surface_energy_mean_of_both_faces_J_per_m2": 1.48, "first_layer_above_highest_ceramic_atom_angstrom": 2.06, "first_layer_to_nearest_ceramic_atom": {"Ru–Ga": {"least_angstrom": 2.35, "mean_angstrom": 2.8, "film_atoms": 13, "film_atoms_near_the_least": 7, "near_means_within_angstrom": 0.35}, "Ru–O": {"least_angstrom": 2.39, "mean_angstrom": 2.69, "film_atoms": 13, "film_atoms_near_the_least": 9, "near_means_within_angstrom": 0.35}}, "in_the_top_angstrom_of_a_cell_of_the_bare_face": "2 Ga and 3 O", "area_angstrom2": 85.7, "film_principal_strains": [0.0236, 0.0236], "angle_as_laid_between_film_shortest_in_plane_bond_and_face_shortest_repeat_degrees": 13.9, "k_mesh": [3, 3, 1], "electron_barrier_with_HSE06_edges_eV": 1.53, "ceramic_HSE06_gap_on_its_mesh_eV": 4.76, "barrier_range_over_the_middle_atoms_eV": 0.33, "barrier_definition": "The bulk's HSE06 conduction edge, lined up on the electrostatic potential at the slab's middle atoms, less the slab's r²SCAN+rVV10 Fermi level. The range is the span of those atoms' line-ups. That span is between single sites of a thin, relaxed slab, and isn't the mean's error. In 173 test designs the innermost atoms alone moved the mean by at most about 0.25 eV.", "bulk_HSE06_and_r2SCAN_edges_seconds_on_16_CPUs": 32, "structure_relaxed_by_PET_MAD": {"cell_angstrom": [[9.949, 0.0, 0.0], [-4.974, 8.616, 0.0], [0.0, 0.0, 26.722]], "elements": ["Ga", "Ga", "Ga", "Ga", "O", "O", "O", "O", "O", "O", "O", "O", "O", "O", "O", "O", "Ga", "Ga", "Ga", "Ga", "Ga", "Ga", "Ga", "Ga", "O", "O", "O", "O", "O", "O", "O", "O", "O", "O", "O", "O", "Ga", "Ga", "Ga", "Ga", "Ga", "Ga", "Ga", "Ga", "O", "O", "O", "O", "O", "O", "O", "O", "O", "O", "O", "O", "Ga", "Ga", "Ga", "Ga", "Ga", "Ga", "Ga", "Ga", "O", "O", "O", "O", "O", "O", "O", "O", "O", "O", "O", "O", "Ga", "Ga", "Ga", "Ga", "Ru", "Ru", "Ru", "Ru", "Ru", "Ru", "Ru", "Ru", "Ru", "Ru", "Ru", "Ru", "Ru", "Ru", "Ru", "Ru", "Ru", "Ru", "Ru", "Ru", "Ru", "Ru", "Ru", "Ru", "Ru", "Ru", "Ru", "Ru", "Ru", "Ru", "Ru", "Ru", "Ru", "Ru", "Ru", "Ru", "Ru", "Ru", "Ru", "Ru", "Ru", "Ru", "Ru", "Ru", "Ru", "Ru", "Ru", "Ru", "Ru", "Ru", "Ru", "Ru"], "positions_angstrom": [[-0.002, 2.869, 5.5], [-2.49, 7.177, 5.5], [4.972, 2.869, 5.5], [2.485, 7.177, 5.5], [4.035, 1.371, 5.609], [1.548, 5.679, 5.609], [9.01, 1.371, 5.609], [6.523, 5.679, 5.609], [1.764, 2.808, 5.609], [-0.723, 7.116, 5.609], [6.739, 2.808, 5.609], [4.252, 7.116, 5.609], [1.656, 0.123, 5.609], [-0.831, 4.431, 5.609], [6.63, 0.123, 5.609], [4.143, 4.431, 5.609], [4.973, 8.614, 6.5], [7.46, 4.306, 6.5], [-0.002, 8.614, 6.5], [2.485, 4.306, 6.5], [2.486, 1.434, 6.855], [-0.002, 5.742, 6.855], [7.46, 1.434, 6.855], [4.973, 5.742, 6.855], [3.435, 0.001, 7.846], [0.948, 4.309, 7.846], [8.409, 0.001, 7.846], [5.922, 4.309, 7.846], [8.228, 2.973, 7.846], [5.741, 7.281, 7.846], [3.254, 2.973, 7.846], [0.767, 7.281, 7.846], [0.77, 1.33, 7.846], [-1.717, 5.638, 7.846], [5.744, 1.33, 7.846], [3.257, 5.638, 7.846], [-0.0, 2.872, 8.686], [-2.487, 7.18, 8.686], [4.974, 2.872, 8.686], [2.487, 7.18, 8.686], [-0.008, 0.018, 9.255], [-2.469, 4.303, 9.254], [4.975, 0.001, 9.243], [2.474, 4.291, 9.255], [1.524, 2.858, 10.188], [-0.945, 7.179, 10.117], [6.537, 2.868, 10.12], [4.008, 7.197, 10.101], [-0.75, 4.196, 10.187], [-3.268, 8.533, 10.121], [4.198, 4.179, 10.1], [1.716, 8.516, 10.12], [-0.773, 1.558, 10.188], [-3.232, 5.853, 10.1], [4.202, 1.537, 10.119], [1.703, 5.826, 10.12], [2.486, 1.415, 11.088], [0.015, 5.755, 11.079], [7.445, 1.447, 11.09], [4.974, 5.742, 11.017], [0.001, 2.868, 11.534], [-2.479, 7.17, 11.417], [4.962, 2.866, 11.418], [2.489, 7.191, 11.418], [0.844, 1.473, 12.541], [-1.474, 5.85, 12.404], [5.905, 1.544, 12.359], [3.446, 5.814, 12.275], [3.171, 0.031, 12.356], [0.783, 4.287, 12.553], [8.105, 0.1, 12.41], [5.678, 4.383, 12.274], [3.319, 2.658, 12.411], [0.873, 7.03, 12.359], [8.32, 2.832, 12.542], [5.802, 7.026, 12.278], [4.916, 8.51, 12.832], [7.406, 4.407, 12.829], [0.0, 8.612, 12.77], [2.604, 4.307, 12.832], [1.465, 13.968, 14.99], [3.456, 11.803, 14.827], [4.128, 14.602, 14.854], [4.564, 7.203, 14.992], [5.444, 10.013, 14.828], [6.004, 12.628, 14.828], [11.787, 6.644, 14.881], [7.321, 7.996, 14.883], [8.09, 10.654, 14.855], [8.876, 13.27, 14.994], [9.943, 8.608, 15.137], [0.772, 11.19, 14.882], [2.69, 9.194, 14.854], [1.921, 12.341, 16.919], [3.845, 10.345, 16.911], [4.551, 13.02, 16.909], [-0.004, 14.353, 17.075], [5.748, 8.408, 16.919], [6.516, 11.073, 16.911], [7.241, 13.689, 16.92], [7.658, 6.427, 16.943], [8.337, 9.096, 16.983], [9.201, 11.676, 16.946], [10.326, 6.969, 16.982], [11.171, 9.757, 16.982], [3.026, 7.718, 16.944], [1.525, 13.91, 19.094], [3.438, 11.922, 19.094], [4.204, 14.573, 19.094], [4.586, 7.282, 19.094], [5.352, 9.934, 19.094], [6.117, 12.585, 19.094], [11.857, 6.62, 19.094], [7.265, 7.945, 19.094], [8.03, 10.596, 19.094], [8.796, 13.247, 19.094], [9.944, 8.608, 19.094], [0.76, 11.259, 19.094], [2.673, 9.271, 19.094], [1.908, 12.364, 21.222], [3.821, 10.375, 21.222], [4.586, 13.026, 21.222], [-0.005, 14.352, 21.222], [5.734, 8.387, 21.222], [6.5, 11.038, 21.222], [7.265, 13.689, 21.222], [7.648, 6.399, 21.222], [8.413, 9.05, 21.222], [9.178, 11.701, 21.222], [10.326, 7.062, 21.222], [11.092, 9.713, 21.222], [3.056, 7.724, 21.222]]}, "structure_relaxed_by_DFT": {"cell_angstrom": [[9.949, 0.0, 0.0], [-4.974, 8.616, 0.0], [0.0, 0.0, 26.722]], "elements": ["Ga", "Ga", "Ga", "Ga", "O", "O", "O", "O", "O", "O", "O", "O", "O", "O", "O", "O", "Ga", "Ga", "Ga", "Ga", "Ga", "Ga", "Ga", "Ga", "O", "O", "O", "O", "O", "O", "O", "O", "O", "O", "O", "O", "Ga", "Ga", "Ga", "Ga", "Ga", "Ga", "Ga", "Ga", "O", "O", "O", "O", "O", "O", "O", "O", "O", "O", "O", "O", "Ga", "Ga", "Ga", "Ga", "Ga", "Ga", "Ga", "Ga", "O", "O", "O", "O", "O", "O", "O", "O", "O", "O", "O", "O", "Ga", "Ga", "Ga", "Ga", "Ru", "Ru", "Ru", "Ru", "Ru", "Ru", "Ru", "Ru", "Ru", "Ru", "Ru", "Ru", "Ru", "Ru", "Ru", "Ru", "Ru", "Ru", "Ru", "Ru", "Ru", "Ru", "Ru", "Ru", "Ru", "Ru", "Ru", "Ru", "Ru", "Ru", "Ru", "Ru", "Ru", "Ru", "Ru", "Ru", "Ru", "Ru", "Ru", "Ru", "Ru", "Ru", "Ru", "Ru", "Ru", "Ru", "Ru", "Ru", "Ru", "Ru", "Ru", "Ru"], "positions_angstrom": [[-0.002, 2.869, 5.5], [-2.49, 7.177, 5.5], [4.972, 2.869, 5.5], [2.485, 7.177, 5.5], [4.035, 1.371, 5.609], [1.548, 5.679, 5.609], [9.01, 1.371, 5.609], [6.523, 5.679, 5.609], [1.764, 2.808, 5.609], [-0.723, 7.116, 5.609], [6.739, 2.808, 5.609], [4.252, 7.116, 5.609], [1.656, 0.123, 5.609], [-0.831, 4.431, 5.609], [6.63, 0.123, 5.609], [4.143, 4.431, 5.609], [4.973, 8.614, 6.5], [7.46, 4.306, 6.5], [-0.002, 8.614, 6.5], [2.485, 4.306, 6.5], [2.486, 1.434, 6.855], [-0.002, 5.742, 6.855], [7.46, 1.434, 6.855], [4.973, 5.742, 6.855], [3.435, 0.001, 7.846], [0.948, 4.309, 7.846], [8.409, 0.001, 7.846], [5.922, 4.309, 7.846], [8.228, 2.973, 7.846], [5.741, 7.281, 7.846], [3.254, 2.973, 7.846], [0.767, 7.281, 7.846], [0.77, 1.33, 7.846], [-1.717, 5.638, 7.846], [5.744, 1.33, 7.846], [3.257, 5.638, 7.846], [0.0, 2.872, 8.686], [-2.487, 7.18, 8.686], [4.974, 2.872, 8.686], [2.487, 7.18, 8.686], [-0.009, 0.016, 9.261], [-2.47, 4.306, 9.261], [4.974, 0.0, 9.257], [2.477, 4.292, 9.261], [1.526, 2.851, 10.144], [-0.946, 7.172, 10.095], [6.527, 2.874, 10.092], [4.011, 7.192, 10.09], [-0.746, 4.203, 10.143], [-3.267, 8.523, 10.092], [4.201, 4.186, 10.09], [1.721, 8.519, 10.097], [-0.782, 1.558, 10.143], [-3.24, 5.852, 10.09], [4.195, 1.539, 10.097], [1.712, 5.832, 10.092], [2.477, 1.405, 11.081], [0.027, 5.752, 11.076], [7.44, 1.458, 11.081], [4.974, 5.743, 11.03], [-0.0, 2.87, 11.478], [-2.48, 7.162, 11.409], [4.954, 2.871, 11.409], [2.495, 7.194, 11.408], [0.859, 1.485, 12.455], [-1.474, 5.841, 12.368], [5.909, 1.555, 12.325], [3.442, 5.806, 12.27], [3.159, 0.031, 12.323], [0.766, 4.302, 12.462], [8.109, 0.108, 12.372], [5.684, 4.386, 12.272], [3.308, 2.661, 12.37], [0.877, 7.025, 12.321], [8.32, 2.815, 12.455], [5.794, 7.036, 12.271], [4.918, 8.546, 12.802], [7.431, 4.385, 12.801], [-0.001, 8.614, 12.755], [2.571, 4.294, 12.802], [1.464, 13.966, 14.908], [3.463, 11.818, 14.813], [4.149, 14.6, 14.813], [4.571, 7.201, 14.908], [5.434, 10.008, 14.814], [6.017, 12.618, 14.814], [11.776, 6.644, 14.848], [7.328, 8.007, 14.848], [8.084, 10.633, 14.814], [8.878, 13.274, 14.91], [9.945, 8.608, 15.102], [0.784, 11.175, 14.847], [2.681, 9.209, 14.814], [1.918, 12.363, 16.854], [3.843, 10.355, 16.868], [4.559, 13.02, 16.868], [-0.004, 14.353, 16.99], [5.733, 8.396, 16.854], [6.51, 11.068, 16.869], [7.262, 13.684, 16.854], [7.646, 6.412, 16.859], [8.358, 9.088, 16.926], [9.193, 11.697, 16.86], [10.324, 6.994, 16.926], [11.154, 9.744, 16.926], [3.048, 7.716, 16.86], [1.527, 13.911, 18.984], [3.44, 11.923, 18.984], [4.205, 14.574, 18.984], [4.588, 7.283, 18.984], [5.353, 9.934, 18.984], [6.118, 12.585, 18.984], [11.858, 6.62, 18.984], [7.266, 7.946, 18.984], [8.032, 10.597, 18.984], [8.797, 13.248, 18.984], [9.945, 8.609, 18.984], [0.761, 11.26, 18.984], [2.675, 9.272, 18.984], [1.909, 12.364, 21.112], [3.823, 10.376, 21.112], [4.588, 13.027, 21.112], [-0.004, 14.353, 21.112], [5.736, 8.388, 21.112], [6.501, 11.039, 21.112], [7.266, 13.69, 21.112], [7.649, 6.4, 21.112], [8.414, 9.051, 21.112], [9.18, 11.702, 21.112], [10.328, 7.062, 21.112], [11.093, 9.713, 21.112], [3.057, 7.725, 21.112]]}, "notes_on_the_results": {"warnings": ["The ceramic's top, from which the height is taken, is at its highest Ga, and 0.37 Å above the bare face's. Of the atoms in its outer 1 Å, 4 of 8 Ga have risen by 0.32 to 0.37 Å and 3 of 12 O have risen by 0.12 Å. The rest have kept their heights within 0.1 Å."]}, "run_times": ["search of a film's placings with PET-MAD (132 atoms): 103 s on 16 vCPUs (AMD EPYC).", "r²SCAN+rVV10 relaxation of a slab, 5 runs (52 to 132 atoms): 50 to 310 s each on 16 vCPUs (AMD EPYC, Intel Xeon).", "r²SCAN+rVV10 levels of a slab (132 atoms): 101 s on 16 vCPUs (AMD EPYC)."]}